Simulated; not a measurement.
{"material": "amorphous SiO₂/largely crystalline HfO₂ with an oxide layer of 75% Sr and 25% Ga", "family": "dipole layers between amorphous silica and largely crystalline hafnia", "design": {"dopant": "Sr", "codopant": "Ga", "share": 25}, "added_cations_1e14_per_cm2": {"Ga": 1.81, "Sr": 5.44}, "method": "Learned potentials made this structure. NEP89 quenched the two films, and PET-MAD relaxed them, and then, with every mass set to 25 u, melted the middle of the stack at 5000 K, held it at 3200 K for 4.5 ps, cooled it to 1400 K in 9 ps and then to 100 K, and relaxed it. r²SCAN at 500 eV (PAW, Γ point, dipole correction) then relaxed it for up to 12 steps, towards 0.12 eV/Å. Atoms tagged 0 stayed where the potentials put them, and those tagged 2 moved as one body. The undoped stacks' and crystalline oxides' values were calculated beforehand in the DFT code, with the same PAW files. A threshold shift is the vacuum step of a blank, which is the same stack with a layer of HfO₂, less this stack's.", "check_against_measurements": "This method missed its check: for six elements, differences between mean shifts were 0.32 V off, where 0.25 was allowed and predicting no change gives 0.44. That supports a large change's direction, and not its size. The other quantities are unchecked. No measured shift was compared for Ga. Measured with Sr alone, in other stacks: the most negative of five caps of unknown dose (Kirsch et al., Applied Physics Letters, 2008), whose shifts were 0.25 to 0.6 V in size (Sivasubramani et al., VLSI Symposium 2007).", "limits": "There is no silicon channel, gate metal or fixed charge, and the layer was put at the interface by hand. The potentials have no explicit long-range electrostatics. PET-MAD's energies favour large dipoles more than r²SCAN's do, so it probably exaggerates differences between layers. The slab's free faces can set its gap. The melt's height is fixed by an assumed volume for each oxide, which the added thickness mostly repeats.", "note": "This is one small glass. Its step scatters from glass to glass by 0.6 to 1.2 V, depending on the layer, so only the mean of many is a prediction. A state's shares are as the DFT code divides it among the atoms, and another division would give other shares.", "zero_of_the_shifts": "The blank only adds HfO₂ to HfO₂, which should shift nothing, yet its vacuum step lies 0.26 ± 0.05 V from that of the stack with no layer, for an unknown cause. So the zero of these shifts is unsure by about that much, and those from the blank were mostly more negative than the measured ones.", "threshold_shift_of_all_cells_V": {"mean": -0.777, "standard_error": 0.074, "cells": 128, "mean_from_the_stack_with_no_layer": -0.512}, "r2SCAN": {"vacuum_step_hafnia_less_silica_eV": -0.394, "slab_gap_eV": 3.479, "highest_filled_state_shares": {"O": 0.93, "Si": 0.01, "Hf": 0.05, "Sr": 0.01, "Ga": 0.0}, "lowest_empty_state_shares": {"O": 0.54, "Si": 0.07, "Hf": 0.23, "Sr": 0.04, "Ga": 0.13}, "threshold_shift_V": -0.153, "largest_force_left_eV_per_angstrom": 0.097, "dopants": {"Ga": {"effective_coordination_number": 3.96, "oxygen_bond_angstrom": 1.857, "share_of_its_oxygens_on_Si": 0.57, "share_of_its_oxygens_on_Hf": 0.71}, "Sr": {"effective_coordination_number": 4.97, "oxygen_bond_angstrom": 2.507, "share_of_its_oxygens_on_Si": 0.45, "share_of_its_oxygens_on_Hf": 0.59}}, "Si_O_Si_bridges": 42, "oxygens_on_one_Si": 12, "O_O_bonds": 0}, "structure_from_the_learned_potentials": {"cell_angstrom": [10.5, 10.5, 29.0], "elements": "O O Si Si O O O O O Si O O O Si Si Si O O Si O Si O O Si O Si O Si O O O O O O O Si Si O Si O Si Si Si O O O Si Si O Si O O O O Si O O Si O O O O O O Si O O O O O Si O Hf O O O O Hf Hf Hf O O O O O Hf O Hf O Hf O O O O Hf Hf O O Hf O O O Hf Hf Hf O O O O Hf O O Hf O O Hf Hf O O O O O O O O Hf O Hf O O O O Hf O O O Hf Hf O Hf O O Hf O Sr Ga Ga O O O Sr O O O Sr O O O Sr Sr Sr", "tags": "01011100010100111110101100111011011000000010000101000001101110110101001122121222111121212111222212121112122211222112112212211112111212212221121211111111111111111", "positions_angstrom": [[4.548, 9.423, 6.244], [9.835, 3.414, 9.365], [1.286, 8.733, 8.853], [0.579, 2.422, 9.782], [2.05, 10.326, 12.542], [2.562, 1.009, 14.754], [8.358, 1.677, 8.414], [8.595, 7.397, 7.707], [8.01, 4.345, 7.519], [4.941, 5.471, 9.906], [7.079, 8.586, 5.754], [0.411, 1.312, 10.947], [4.397, 6.359, 8.631], [4.321, 5.8, 7.134], [8.14, 4.061, 13.599], [2.43, 10.022, 14.183], [8.845, 8.895, 9.928], [7.323, 5.375, 12.9], [6.833, 6.693, 12.056], [0.946, 1.65, 8.396], [9.275, 7.43, 9.187], [2.76, 8.645, 8.165], [5.876, 1.352, 9.644], [2.916, 3.786, 11.345], [8.089, 6.135, 5.528], [7.242, 4.876, 6.175], [8.053, 7.788, 12.114], [4.714, 2.511, 9.518], [1.359, 9.089, 14.889], [6.336, 0.711, 5.272], [7.78, 4.278, 15.23], [3.677, 5.145, 10.886], [6.229, 2.314, 7.311], [4.903, 6.33, 18.038], [2.486, 3.994, 12.898], [0.662, 1.818, 6.785], [0.393, 9.435, 6.178], [3.767, 2.085, 8.246], [6.037, 2.273, 5.714], [2.039, 2.406, 6.209], [8.977, 3.139, 7.983], [6.831, 1.205, 8.312], [0.835, 10.316, 11.488], [0.237, 0.528, 5.879], [6.647, 10.227, 7.691], [4.456, 2.57, 5.573], [3.451, 2.866, 6.828], [8.562, 9.22, 11.529], [1.895, 8.942, 5.736], [2.334, 5.561, 13.661], [9.952, 2.892, 6.7], [6.951, 3.549, 5.202], [3.434, 4.455, 7.111], [9.718, 8.455, 5.585], [8.378, 7.651, 6.12], [5.374, 3.981, 9.362], [1.567, 3.572, 10.425], [3.227, 8.516, 6.591], [10.031, 9.616, 12.118], [1.691, 5.288, 15.155], [3.86, 9.2, 13.952], [3.613, 6.975, 6.264], [5.392, 1.197, 12.913], [7.571, 2.65, 12.98], [6.135, 9.835, 6.194], [8.832, 6.211, 10.044], [0.512, 7.299, 9.029], [5.601, 7.617, 12.594], [0.296, 9.447, 7.791], [5.799, 5.492, 6.568], [6.978, 1.103, 13.146], [1.499, 9.534, 10.223], [1.48, 0.129, 22.268], [5.315, 8.883, 21.789], [9.039, 7.892, 19.387], [0.111, 0.133, 23.741], [1.233, 7.128, 20.132], [9.317, 1.879, 23.368], [1.479, 7.129, 22.267], [9.317, 8.877, 23.371], [1.394, 3.488, 20.109], [9.512, 2.104, 16.255], [6.668, 0.203, 20.16], [9.491, 8.167, 15.97], [5.36, 7.132, 23.747], [6.237, 5.271, 19.202], [8.172, 0.129, 23.797], [2.872, 3.138, 18.646], [2.592, 1.879, 21.984], [0.544, 5.361, 19.236], [4.0, 1.394, 18.963], [1.446, 1.616, 18.164], [0.112, 7.132, 23.742], [8.171, 3.63, 23.795], [4.064, 8.878, 23.372], [6.728, 7.129, 22.273], [7.54, 10.454, 11.945], [0.064, 5.385, 21.784], [2.775, 10.398, 18.211], [7.84, 1.879, 21.985], [1.573, 6.518, 12.694], [1.401, 0.074, 20.162], [8.376, 3.292, 17.188], [1.479, 3.629, 22.268], [7.366, 8.884, 19.527], [8.171, 7.128, 23.798], [5.36, 0.131, 23.746], [7.84, 5.38, 21.984], [6.903, 2.093, 17.775], [5.879, 1.981, 19.51], [7.842, 8.878, 21.985], [5.36, 3.631, 23.747], [4.064, 5.379, 23.373], [0.176, 6.146, 17.561], [9.679, 3.516, 18.779], [4.064, 1.878, 23.374], [4.798, 8.33, 17.174], [2.886, 3.338, 16.7], [0.065, 8.884, 21.785], [5.314, 5.384, 21.79], [6.502, 7.114, 20.123], [0.111, 3.63, 23.74], [2.919, 3.63, 23.795], [3.095, 7.384, 16.445], [7.209, 0.604, 14.639], [0.038, 1.747, 19.567], [4.734, 3.836, 19.156], [6.729, 0.128, 22.274], [1.141, 9.073, 17.838], [9.388, 0.098, 19.255], [6.966, 3.6, 20.169], [2.92, 0.129, 23.796], [0.757, 7.716, 16.27], [0.064, 1.884, 21.782], [2.593, 8.88, 21.981], [3.87, 8.895, 18.916], [9.316, 5.379, 23.369], [6.728, 3.63, 22.273], [5.313, 1.884, 21.789], [3.409, 5.352, 16.477], [6.68, 8.994, 17.739], [2.918, 7.129, 23.794], [0.17, 8.925, 19.614], [2.592, 5.38, 21.983], [4.61, 9.944, 11.701], [6.523, 5.544, 15.937], [4.66, 7.557, 14.145], [6.164, 6.199, 10.631], [7.392, 5.197, 17.612], [3.843, 5.933, 14.161], [4.805, 1.762, 15.378], [4.032, 10.157, 16.702], [5.867, 7.274, 15.565], [9.71, 4.113, 13.381], [10.402, 5.401, 11.47], [3.826, 2.492, 10.89], [5.1, 4.426, 15.968], [2.439, 5.193, 18.499], [3.711, 6.927, 20.071], [8.521, 10.242, 16.339], [0.943, 2.836, 14.979]]}, "structure_after_r2SCAN": {"cell_angstrom": [10.5, 10.5, 29.0], "elements": "O O Si Si O O O O O Si O O O Si Si Si O O Si O Si O O Si O Si O Si O O O O O O O Si Si O Si O Si Si Si O O O Si Si O Si O O O O Si O O Si O O O O O O Si O O O O O Si O Hf O O O O Hf Hf Hf O O O O O Hf O Hf O Hf O O O O Hf Hf O O Hf O O O Hf Hf Hf O O O O Hf O O Hf O O Hf Hf O O O O O O O O Hf O Hf O O O O Hf O O O Hf Hf O Hf O O Hf O Sr Ga Ga O O O Sr O O O Sr O O O Sr Sr Sr", "tags": "01011100010100111110101100111011011000000010000101000001101110110101001122121222111121212111222212121112122211222112112212211112111212212221121211111111111111111", "positions_angstrom": [[4.548, 9.423, 6.244], [9.834, 3.412, 9.363], [1.286, 8.733, 8.853], [0.59, 2.434, 9.773], [2.081, 10.288, 12.5], [2.611, 0.829, 14.75], [8.358, 1.677, 8.414], [8.595, 7.397, 7.707], [8.01, 4.345, 7.519], [4.966, 5.449, 9.884], [7.079, 8.586, 5.754], [0.457, 1.337, 10.955], [4.397, 6.359, 8.631], [4.321, 5.8, 7.134], [8.215, 3.89, 13.439], [2.478, 9.869, 14.11], [8.874, 8.852, 9.895], [7.462, 5.242, 12.74], [6.934, 6.595, 11.978], [0.946, 1.65, 8.396], [9.292, 7.394, 9.171], [2.76, 8.645, 8.165], [5.881, 1.349, 9.638], [2.918, 3.781, 11.304], [8.089, 6.135, 5.528], [7.242, 4.876, 6.175], [8.141, 7.711, 12.08], [4.718, 2.5, 9.516], [1.407, 8.904, 14.763], [6.336, 0.711, 5.272], [7.853, 4.078, 15.06], [3.72, 5.131, 10.89], [6.229, 2.314, 7.311], [4.918, 6.087, 17.845], [2.41, 3.94, 12.836], [0.662, 1.818, 6.785], [0.393, 9.435, 6.178], [3.767, 2.085, 8.246], [6.037, 2.273, 5.714], [2.039, 2.406, 6.209], [8.977, 3.139, 7.983], [6.831, 1.205, 8.312], [0.856, 10.326, 11.476], [0.237, 0.528, 5.879], [6.647, 10.227, 7.691], [4.456, 2.57, 5.573], [3.451, 2.866, 6.828], [8.6, 9.154, 11.488], [1.895, 8.942, 5.736], [2.318, 5.513, 13.572], [9.952, 2.892, 6.7], [6.951, 3.549, 5.202], [3.434, 4.455, 7.111], [9.718, 8.455, 5.585], [8.378, 7.651, 6.12], [5.377, 3.965, 9.323], [1.6, 3.598, 10.339], [3.227, 8.516, 6.591], [10.041, 9.626, 12.086], [1.634, 5.34, 15.064], [3.889, 9.034, 13.801], [3.613, 6.975, 6.264], [5.405, 1.069, 12.821], [7.598, 2.519, 12.796], [6.135, 9.835, 6.194], [8.833, 6.159, 9.995], [0.512, 7.299, 9.029], [5.692, 7.479, 12.548], [0.296, 9.447, 7.791], [5.799, 5.492, 6.568], [6.994, 0.989, 13.024], [1.495, 9.555, 10.197], [1.5, -0.146, 22.034], [5.335, 8.609, 21.555], [9.096, 7.607, 19.209], [0.132, -0.142, 23.507], [1.286, 6.874, 19.919], [9.338, 1.604, 23.134], [1.5, 6.854, 22.033], [9.338, 8.603, 23.137], [1.424, 3.207, 19.88], [9.554, 1.87, 16.078], [6.697, -0.055, 19.928], [9.554, 7.819, 15.635], [5.38, 6.857, 23.513], [6.25, 5.003, 19.014], [8.192, -0.146, 23.562], [2.886, 2.896, 18.407], [2.612, 1.604, 21.75], [0.575, 5.112, 19.056], [4.008, 1.146, 18.698], [1.474, 1.373, 17.906], [0.133, 6.857, 23.507], [8.192, 3.355, 23.561], [4.085, 8.603, 23.138], [6.749, 6.855, 22.039], [7.526, 10.348, 11.825], [0.085, 5.11, 21.55], [2.778, 10.142, 17.937], [7.86, 1.605, 21.751], [1.614, 6.489, 12.58], [1.436, -0.189, 19.912], [8.387, 3.03, 16.999], [1.5, 3.355, 22.033], [7.446, 8.628, 19.324], [8.192, 6.854, 23.564], [5.381, -0.144, 23.512], [7.861, 5.106, 21.75], [6.902, 1.828, 17.549], [5.879, 1.701, 19.282], [7.863, 8.604, 21.751], [5.381, 3.356, 23.513], [4.084, 5.104, 23.139], [0.183, 5.916, 17.415], [9.688, 3.241, 18.586], [4.085, 1.603, 23.14], [4.897, 8.143, 17.006], [2.917, 3.196, 16.463], [0.086, 8.609, 21.55], [5.334, 5.109, 21.556], [6.531, 6.862, 19.89], [0.132, 3.356, 23.505], [2.94, 3.355, 23.561], [3.229, 7.217, 16.206], [7.288, 0.481, 14.5], [0.07, 1.474, 19.33], [4.749, 3.572, 18.911], [6.75, -0.146, 22.04], [1.182, 8.772, 17.598], [9.428, -0.182, 19.002], [6.974, 3.323, 19.941], [2.94, -0.146, 23.562], [0.805, 7.364, 15.99], [0.085, 1.609, 21.548], [2.614, 8.605, 21.747], [3.906, 8.683, 18.705], [9.336, 5.104, 23.135], [6.749, 3.355, 22.039], [5.334, 1.61, 21.555], [3.535, 5.188, 16.36], [6.791, 8.762, 17.531], [2.939, 6.854, 23.56], [0.227, 8.645, 19.369], [2.612, 5.105, 21.749], [4.665, 9.77, 11.633], [6.619, 5.35, 15.771], [4.672, 7.382, 14.053], [6.226, 6.157, 10.548], [7.437, 4.951, 17.451], [3.866, 5.746, 14.014], [4.886, 1.592, 15.296], [4.128, 9.925, 16.498], [5.948, 7.061, 15.41], [9.789, 3.911, 13.241], [10.385, 5.37, 11.452], [3.834, 2.491, 10.882], [5.19, 4.234, 15.792], [2.473, 4.963, 18.309], [3.756, 6.732, 19.886], [8.66, 9.948, 16.097], [1.0, 2.673, 14.89]]}, "run_times": ["melt and quench of 2 cells with the learned potential PET-MAD, 64 runs (161 atoms): 2,079 to 7,228 s each on 4 vCPUs (AMD EPYC, Intel Xeon).", "r²SCAN relaxation, 128 runs (161 atoms): 100 to 903 s each on 16 vCPUs (AMD EPYC, Intel Xeon).", "HSE06 single point, 4 runs (161 atoms): 386 to 603 s each on 16 vCPUs (AMD EPYC)."]}